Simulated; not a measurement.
{"formula": "Cu3Ge", "space_group": "Pmmn", "property": "barrier to an atom's migration", "of": {"atom": "Cu", "mechanism": "interstitial", "path": "the easiest that leads in all three directions"}, "method": {"name": "r²SCAN in a supercell, on paths from nudged elastic bands in the learned potential PET-MAD", "program": "The DFT code, with UPET 0.3.1 and ASE 3.30 for the paths"}, "notes": ["The barrier is the least energy, above the lowest form of one isolated interstitial, at which the hops that were found join into one network in three directions. The energy to make the interstitial, its binding to other defects, and zero-point motion are left out.", "The supercell has 64 atoms and repeats every 9.9 Å, with the crystal's lattice held. The interstitial is neutral, since the crystal is a metal.", "The potential's own values, the hops' lengths and the size corrections come from structures that the learned potential PET-MAD relaxed and DFT didn't. The potential was trained on r²SCAN.", "Each energy has its own size correction, for the strain between the defect and its periodic copies, which the potential finds in a cell of 256 atoms.", "An element's sites are numbered in the order in which the structure lists them.", "Fixed settings of the search for hops, unless a run says otherwise: BFGS relaxes the defect's forms to 0.015 eV/Å or for 150 steps, whichever comes first. A band starts with 5 to 9 images between its ends, and has springs of 1 eV/Å² and the improved tangent. FIRE moves it to 0.3 eV/Å or for 25 steps, and then, with its top image climbing and looser limits for the others, to 0.04 eV/Å or for 80 steps. A band that passes a resting place is split there. A top image that hasn't settled is then moved on its own, by BFGS. A hop is given up if its ends relax to other places, if over 0.12 eV/Å is left on its top image, or if an atom jumps over 2.2 Å between images. In a larger cell BFGS relaxes each form and saddle to 0.01 eV/Å or for 110 steps, with a saddle kept from moving along its band. Any band still running 120 minutes into the search is stopped, and so is any relaxation at 180 minutes.", "Fixed settings of DFT's correction of a hop: it takes up to 10 quasi-Newton steps, which start from the potential's force constants and move no atom over 0.2 Å. They end once the next is predicted to change the energy by under 0.02 eV, or 0.06 after the last that is allowed, and that change is added. A saddle whose first forces reach 0.15 eV/Å (rms) is also tested by a step off it, if any step is left."], "caution": "Some of these results are doubtful; see the notes after them.", "values": {"barrier_in_all_three_directions_eV": 0.21, "hops_calculated_in_DFT": [{"between": "form B and form B", "atoms_move_by_Å": [1.44, 1.01, 1.01], "saddle_above_the_lowest_form_eV": 0.21}, {"between": "form A and form B", "atoms_move_by_Å": [1.34, 1.02, 1.01], "saddle_above_the_lowest_form_eV": 0.21}, {"between": "form A and form A", "atoms_move_by_Å": [1.45, 1.02, 1.02], "saddle_above_the_lowest_form_eV": 0.24}], "energy_above_the_lowest_form_eV": {"form B": 0.0, "form A": 0.0}, "neighbours_of_the_atom_that_moves_farthest": {"at_the_limiting_saddle": "2 Ge at 2.22 Å and 4 Cu at 2.26 Å", "nearest_other_atom_there": "Cu at 3.07 Å", "nearest_Ge_there_had_they_not_moved": "1.84 to 1.87 Å"}, "size_correction_in_the_barrier_eV": -0.01, "by_the_learned_potential_alone": {"barrier_in_all_three_directions_eV": 0.23, "energies_along_the_limiting_hop_without_size_correction_eV": [0.03, 0.07, 0.18, 0.26, 0.2, 0.08, 0.02], "limiting_hop_bows_by_Å": 0.0}}, "structure": {"origin_choice": 2, "cell": {"a": 4.173, "b": 5.237, "c": 4.527}, "sites": [["Cu", "2a", 0.25, 0.25, 0.1648], ["Cu", "4e", 0.25, 0.0014, 0.6638], ["Ge", "2b", 0.25, 0.75, 0.1755]], "relaxed_in": "r²SCAN", "starting_structure": "a calculated one from the Materials Project"}, "ground_state": {"method": "r²SCAN", "program": "dft", "energy_above_hull_meV_per_atom": 15, "magnetic_order": "none"}, "notes_on_the_results": {"notes": ["As the potential relaxes it, without DFT, the interstitial can rest in several forms. Form A is a pair of Cu atoms 2.21 Å apart, in place of one on a site of Cu1. Form B, which is as low, is a pair of Cu atoms 2.22 Å apart, in place of one on a site of Cu2.", "The path also needs 2 other kinds of hop, with lower saddles, which this calculation left to the potential.", "On the potential's interstitial and saddle, r²SCAN found forces of 0.06 eV/Å (rms). Relaxing them in r²SCAN moved atoms by up to 0.07 Å. That took 1 step for the interstitial and 1 step for the saddle.", "The easiest path, which crosses the crystal along one line in the ab plane, takes 0.03 eV, by a calculation that rests partly on structures which only the potential relaxed.", "In the supercell the potential has 0.04 eV for the saddle that limits its own easiest path, and on the same structures, with no atom moved, a second potential, PET-OMat, has 0.07 eV.", "The search follows a limited number of forms and hops, and can miss a lower path. Of 19 candidate hops, 12 were followed to a saddle, and 1 of those proved to be several hops in a row."]}, "run_times": {"this_property": ["The learned potential PET-MAD, relaxations and nudged elastic bands for an interstitial's hops (65 atoms, at least 12 paths, minima and saddles relaxed again with 257 atoms): 15 min on 16 vCPUs (AMD EPYC).", "The learned potential PET-MAD, finite-difference Hessian to precondition DFT's steps, 5 runs (65 atoms): 44 to 58 s each on 4 vCPUs (AMD EPYC), summing to 4.2 min.", "r²SCAN single point, 10 runs (65 atoms, 72 k-points): 2.2 to 3.5 min each on 16 vCPUs, summing to 27 min.", "Together these used 12 vCPU-hours."]}}